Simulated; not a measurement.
{"formula": "Pd2AuTe3", "space_group": "P-3m1", "property": "band gap", "method": {"name": "HSE06, without phonons or spin–orbit coupling, but for the values that name the coupling", "program": "dft", "known_error": "In our tests HSE06 closed several narrow gaps, of up to 0.3 eV, and an optical one of 0.75 eV. A zero can also be false where the real crystal has a lower symmetry."}, "notes": ["The calculation keeps the crystal's symmetry, so it could miss a gap that needs orbitals or charges to order, or atoms to pair."], "structure": {"cell": {"a": 7.99, "c": 5.128}, "sites": [["Pd", "1a", 0, 0, 0], ["Pd", "3e", 0.5, 0, 0], ["Au", "2d", "1/3", "2/3", 0.335], ["Te", "6i", 0.1762, 0.8238, 0.7413]], "relaxed_in": "r²SCAN", "starting_structure": "a calculated one from the Alexandria database"}, "values": {"band_gap_eV": 0.0, "band_gap_with_spin_orbit_eV": 0.0}, "ground_state": {"method": "r²SCAN", "program": "dft", "energy_above_hull_meV_per_atom": 66, "band_gap_eV": 0.0, "band_gap_with_spin_orbit_eV": 0.0, "magnetic_order": "none"}, "notes_on_the_results": {"notes": ["When HSE06 is made self-consistent with spin–orbit coupling, there is still no gap."]}, "run_times": {"this_property": ["HSE06 single point with band energies (12 atoms, 72 k-points, bands at 9 k-points): 46 s on 16 vCPUs (AMD EPYC).", "HSE06 single point (12 atoms, 72 k-points): 40 s on 16 vCPUs (Intel Xeon).", "r²SCAN+SOC single point with band energies (12 atoms, 144 k-points, with a search for the band edges over many further k-points): 46 s on 16 vCPUs (Intel Xeon).", "HSE06+SOC single point with band energies (12 atoms, 72 k-points, bands at 3 k-points): 19 min on 16 vCPUs (Intel Xeon).", "Together these used 5.6 vCPU-hours."]}}